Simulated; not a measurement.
{"formula": "BaAg2BiS4", "space_group": "I-42m", "property": "optical response and colour of a metal", "method": {"name": "r²SCAN+rVV10", "program": "dft", "known_error": "In our tests on 21 metals, its reflectance near 633 nm missed the measured one by 4 percentage points in the median, but by 19 to 28 in copper, TiN and AuAl₂, and in an earlier test by 38 in VN."}, "notes": ["The spectrum is that of independent particles, without local fields or spin–orbit coupling. The free electrons' damping isn't calculated, but taken as 0.1 eV. The transitions between bands are smeared by 0.1 eV, and their lifetimes, which would smooth peaks and dips, are left out.", "A reflectance is a flat surface's at normal incidence, and the colour is that of its mirror reflection in daylight. They and ε are means over polarisations. The film is free-standing and has that mean ε, and the sunlight is AM1.5G. The sphere is far smaller than the wavelength, and a value for a range is a mean over photon energy. The dip is the lowest clear local minimum from 390 to 750 nm, and its place is only rough.", "r²SCAN+rVV10 puts the filled d bands of Ag too high, so any transitions from them begin too low, in a true metal by some tenths of an eV.", "The lowest plasmon is taken as the first energy at which ε₁ rises through zero with an ε₂ under 2, or under 5 if that zero is sharp. The strongest peak of energy loss can lie far higher."], "values": {"unscreened_plasma_energy_of_free_electrons_eV": 2.53, "least_unscreened_plasma_energy_over_polarisations_eV": 0.64, "polarisation_of_plasmon_and_onset": "across c", "lowest_plasmon_eV": 1.25, "interband_onset_eV": null, "width_of_clear_window_above_plasmon_eV": 0.0, "reflectance_percent": {"450 nm": 30, "550 nm": 33, "633 nm": 28, "650 nm": 26}, "permittivity_at_633_nm": {"ε1": 9.9, "ε2": 2.0}, "dip_in_reflectance": {"wavelength_nm": 440, "reflectance_percent": 29}, "interband_ε2": {"0.5 eV": 8.0, "0.75 eV": 7.9, "1 eV": 4.1, "1.25 eV": 0.98, "1.5 eV": 0.47, "2 eV": 2.2, "3 eV": 8.0, "5 eV": 6.2}, "colour_CIELAB": {"L*": 64, "a*": -7, "b*": 1, "C*": 7}, "sunlight_absorbed_by_an_opaque_piece_percent": 69, "daylight_through_a_10_nm_film_percent": 51, "width_of_hyperbolic_range_eV": 0.23, "absorption_of_a_small_sphere_in_water_um2_per_um3": {"400 to 700 nm": 8.7, "700 to 1350 nm": 7.4}, "mean_interband_ε2_from_800_to_2500_nm": 4.1}, "structure": {"cell": {"a": 7.046, "c": 8.01}, "sites": [["Ag", "4d", 0, 0.5, 0.25], ["Ba", "2a", 0, 0, 0], ["Bi", "2b", 0, 0, 0.5], ["S", "8i", 0.2174, 0.2174, 0.2928]], "relaxed_in": "r²SCAN+rVV10", "starting_structure": "a calculated one from the Alexandria database"}, "ground_state": {"method": "r²SCAN+rVV10", "program": "dft", "energy_above_hull_meV_per_atom": 90, "magnetic_order": "none"}, "notes_on_the_results": {"notes": ["The free electrons' plasma energy is 2.53 eV (3.1 across c and 0.6 along c). The plasmon is given for light polarised across c, where the crystal conducts best. With the transitions between bands, the lowest plasmon lies at 1.25 eV, where that polarisation's ε₁ rises through zero and ε₂, with the free electrons' part, is 1.8. By axis, the lowest plasmons are: 1.25 eV across c and none under 8 eV (a zero at 0.19 eV is too damped) along c.", "Up to 8 eV, the mean ε₂ of the transitions between bands has 5 peaks, of which the lowest in energy and the most prominent are 7.5 at 0.6 eV, 9.4 at 2.5 eV, 8.4 at 3.2 eV and 8.6 at 4.7 eV. For light polarised across c, the ε₂ of the transitions between bands is already over 1 at 0.3 eV, the lowest energy that is looked at, so no onset is given. But it falls under 1 higher up. Counting only energies below 5 eV, it stays there longest from 1.31 eV, and that stretch ends at 1.65 eV. It is over 1 at the plasmon, so no clear window, in which it would stay under 1, opens there.", "Between 0.5 and 5 eV, a small sphere of it in water absorbs with its most prominent peak at 1.15 eV, where its cross-section for each volume is 24 μm² per μm³ and ε is −2.4 + 3.1i for the polarisation that absorbs most. By 5 eV that cross-section has risen further, to 48. The sphere's plasmon needs ε₁ near −3.5 and a small ε₂.", "From 0.3 eV, the lowest energy that is looked at, to 0.53 eV the crystal is hyperbolic: ε₁ is negative for one polarisation and positive for another, and in both larger in size than ε₂. The loss matters least at 0.30 eV, where ε is −74 + 33i across c and 4.8 + 1.7i along c. Its upper end is set by the negative ε₁, and just beyond it ε is −17 + 17i across c."]}, "run_times": {"this_property": ["r²SCAN+rVV10 single point with independent-particle optics (8 atoms, 7×7×7 k-mesh, 105 bands, k·p interpolation between the k-points): 76 s on 4 vCPUs (AMD EPYC)."]}}